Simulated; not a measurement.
{"formula": "KIrH2Cl8", "space_group": "P-1", "property": "band gap", "method": {"name": "HSE06, without phonons or spin–orbit coupling", "program": "dft", "known_error": "In our one test on a magnet of a 4d or 5d metal HSE06's gap was about 2 eV wider than the measured one, and in 44 magnetic insulators of 3d metals it missed by 0.7 eV on average."}, "notes": ["Whether the gap is direct is judged in the zone of the magnetic cell, which is twice as large as the crystal's primitive cell and folds its bands.", "Spin–orbit coupling, which is left out, may change this gap.", "An atomic sphere holds only a third to three quarters of a 4d or 5d ion's spin.", "The remaining notes are on the crystal's structure and ground state.", "The magnetic orders were compared without spin–orbit coupling, which is strong on Ir, and can change which is lowest.", "r²SCAN+rVV10 can choose the wrong magnetic order, or give one to a crystal that really has none."], "caution": "The crystal's structure or ground state is in some doubt; see the notes after the results.", "values": {"band_gap_eV": 1.16, "gap_type": "indirect, but nearly direct", "least_direct_gap_eV": 1.18, "band_gap_with_spin_orbit_eV": null, "sizes_of_the_largest_moments_within_atomic_spheres_μB": {"Ir": 0.98, "Cl": 0.13}}, "structure": {"cell": {"a": 5.903, "b": 6.157, "c": 7.777, "alpha": 73.21, "beta": 80.48, "gamma": 82.06}, "sites": [["K", "1a", 0, 0, 0], ["Ir", "1g", 0, 0.5, 0.5], ["H", "2i", 0.3815, 0.1721, 0.2818], ["Cl", "2i", 0.0991, 0.5302, 0.7672], ["Cl", "2i", 0.3242, 0.6608, 0.3454], ["Cl", "2i", 0.202, 0.1401, 0.5523], ["Cl", "2i", 0.4528, 0.2124, 0.1081]], "relaxed_in": "r²SCAN+rVV10", "starting_structure": "a calculated one from the Alexandria database"}, "ground_state": {"method": "r²SCAN+rVV10", "program": "dft", "energy_above_hull_meV_per_atom": 18, "band_gap_eV": 0.23, "band_gap_with_spin_orbit_eV": 0.28, "magnetic_order": "antiferromagnetic"}, "notes_on_the_results": {"notes": ["HSE06 with spin–orbit coupling isn't set up here for magnets. The change that the coupling makes in r²SCAN+rVV10 would leave a gap of 1.21 eV, but what it does to this partly filled shell there needn't hold in HSE06.", "The remaining notes are on the crystal's structure and ground state.", "The crystal's relaxation moved far from the starting structure.", "The crystal's strongest bonds, judged by their lengths, formed chains before its relaxation, and now form a three-dimensional network.", "By the formula's charges, its Ir has four 5d electrons, and in an octahedron spin–orbit coupling usually leaves such an ion with no moment (J = 0). So the real crystal may well have no moments on Ir, and no order of them. In our tests K₂OsBr₆ and Ba₂YIrO₆ kept their moments even with the coupling, though both are really non-magnetic (Warzanowski et al., doi:10.1103/PhysRevB.108.125120, 2023; and Hammerath et al., arXiv:1707.06027, 2017)."]}, "run_times": {"this_property": ["HSE06 single point with band energies, 2 runs (24 atoms, 18 k-points, bands at 7 k-points, spin-polarised): 84 to 92 s each on 32 vCPUs (Intel Xeon)."]}}